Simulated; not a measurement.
{"formula": "GdInTe2", "space_group": "R-3m", "property": "orbital make-up of the electronic states", "method": {"name": "r²SCAN+rVV10, with Löwdin's projections of the states", "program": "our DFT code", "known_error": "In our tests on 61 crystals, our DFT code and VASP agreed within 0.05 eV on a centre and 1 point on a share nine times in ten, but another choice of orbitals often changes a share by 10 to 60% of itself, and typically moves a centre by 0.1 eV, or by 0.3 for an early metal's d and 0.7 for a metal's p."}, "notes": ["Our DFT code projects the states on free atoms' orbitals, made orthogonal by Löwdin's method, and our own script averages over energy, so counts and shares are approximate.", "A shell's centre is the mean energy of the middle 80% of its filled states, over all its element's atoms, and its marks are the means around their 10% and 90% points. Its count includes its share of the bonds, so a formally empty shell has one too.", "r²SCAN puts Gd's filled 4f states about 3 eV too high, and its empty ones too low.", "Energies are from the valence-band top, and states are counted down to −12 eV, or −17 for Gd 5d, In 5s, In 5p, Te 5s and Te 5p. A shell may have gaps between its marks, so its centre is a mean and needn't be a level. Weight in a distant band can pull a mark far out, and the centre too.", "The shares of the highest filled and the lowest empty state are means over any states that are degenerate with them. Those within 0.3 eV can differ, since a flatter band nearby can outweigh that state.", "The rest of the states lies in shells that aren't named, such as most elements' outer s, or in no orbital, as between the atoms. Most metals' empty p shells aren't projected on, so their neighbours' counts and shares take in part of that weight.", "The d shell of Gd is wide enough to take in part of the neighbours' states, so its weight in the filled states can be too high.", "These states are calculated without spin–orbit coupling, which would split Gd 4f, In 5p and Te 5p, and could mix or swap the make-up of the band edges.", "The remaining notes are on the crystal's structure and ground state.", "The ground state's two gaps alone don't show whether spin–orbit coupling has inverted the bands.", "r²SCAN+rVV10 can choose the wrong magnetic order, or give one to a crystal that really has none."], "caution": "The crystal's structure or ground state is in some doubt; see the notes after the results.", "values": {"filled_shells": {"Gd 5d": {"electrons_per_atom": 1.9, "centre_eV": null, "lower_mark_eV": null, "upper_mark_eV": -1.7}, "Gd 4f": {"electrons_per_atom": 7.1, "centre_eV": -6.48, "lower_mark_eV": -6.5, "upper_mark_eV": -6.5}, "In 5s": {"electrons_per_atom": 1.9, "centre_eV": -4.2, "lower_mark_eV": -6.2, "upper_mark_eV": -1.4}, "In 5p": {"electrons_per_atom": 1.1, "centre_eV": null, "lower_mark_eV": null, "upper_mark_eV": -2.8}, "Te 5s": {"electrons_per_atom": 1.7, "centre_eV": -11.78, "lower_mark_eV": -12.2, "upper_mark_eV": -10.5}, "Te 5p": {"electrons_per_atom": 4.5, "centre_eV": -3.31, "lower_mark_eV": -5.2, "upper_mark_eV": -2.0}}, "shares_within_0.3_eV_of_the_valence_band_top_percent": {"Te 5p": 46, "In 5s": 28, "Gd 4f": 17, "Gd 5d": 4, "Te 5s": 2, "In 5p": 2, "the rest": 1}, "shares_within_0.3_eV_of_the_conduction_band_bottom_percent": {"Gd 4f": 44, "Gd 5d": 43, "Te 5p": 5, "In 5p": 3, "In 5s": 1, "the rest": 5}, "shares_of_the_highest_filled_state_percent": {"Te 5p": 42, "Gd 4f": 29, "In 5s": 26, "Te 5s": 2, "the rest": 1}, "shares_of_the_lowest_empty_state_percent": {"Gd 5d": 79, "Te 5p": 9, "Te 5s": 1, "In 5s": 1, "the rest": 11}}, "structure": {"cell": {"a": 4.406, "c": 24.065}, "sites": [["Gd", "3a", 0, 0, 0], ["In", "3b", 0, 0, 0.5], ["Te", "6c", 0, 0, 0.2589]], "relaxed_in": "r²SCAN+rVV10", "starting_structure": "a calculated one from the Alexandria database"}, "ground_state": {"method": "r²SCAN+rVV10", "program": "our DFT code", "energy_above_hull_meV_per_atom": 20, "magnetic_order": "antiferromagnetic"}, "notes_on_the_results": {"notes": ["Part of Gd 5d lies far down, among the s bands, which pull its lower mark down to −10.2 eV, and can pull its centre too, which comes out at −3.77 eV, so neither is given as a value.", "Part of In 5p lies far down, among the s bands, which pull its lower mark down to −11.8 eV, and can pull its centre too, which comes out at −5.15 eV, so neither is given as a value.", "The remaining notes are on the crystal's structure and ground state.", "In r²SCAN+rVV10, a gap as narrow as this crystal's is often half the real one, or less."]}, "run_times": {"this_property": ["Our DFT code, r²SCAN+rVV10 single point with density of states (8 atoms, 196 k-points, 1,352-point k-mesh for the density of states, spin-polarised): 38 s on 16 vCPUs (AMD EPYC)."]}}